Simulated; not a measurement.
{"formula": "Sr4PbO5", "space_group": "I4", "property": "relaxed structure and formation energy", "method": {"name": "r²SCAN", "program": "dft", "known_error": "On oxides and halides in our tests, it missed measured formation enthalpies by 0.07 eV per atom and volumes by 1% on average. Its competing phases and elements may have used any of our builds. Put on one zero, their energies agreed within 0.13 meV per atom in nine of ten, but about one magnetic run in fifty ended in another state."}, "notes": ["A learned potential took the relaxation's first steps, and DFT finished it. No distortion of lower symmetry was looked for, except any that an order of spins or orbitals brings, so the crystal may be unstable against one.", "The values with spin–orbit coupling rest on a further run, with no atom moved. All the others leave it out. In our tests on four compounds of Pb, formation energies lay 0.12 eV per atom below measured enthalpies on average without the coupling, and 0.03 below with it.", "The hull is built from a list of measured and predicted phases of these elements, in the same method. Most of those were relaxed by a learned potential and then loosely by DFT, which in a few left the potential's cell as it was.", "Without spin–orbit coupling, which lowers free atoms of Tl, Pb, Bi and Po, the cohesive energy is too high.", "A label such as O1 counts that element's sites, in the structure's order.", "The formation energy is relative to fcc Sr (ferromagnetic in r²SCAN, unlike the real metal; the moments lower that metal by about 8 meV per Sr atom), fcc Pb and O₂ molecules.", "Our list of phases has no other structure of this formula, so none was compared.", "The gap in r²SCAN is typically 20 to 30% too narrow, by our tests.", "With spin–orbit coupling a gap in r²SCAN is usually too narrow, so it needn't be nearer the real one than the gap without."], "structure": {"cell": {"a": 8.149, "c": 5.219}, "sites": [["Sr", "8c", 0.1027, 0.3001, 0], ["Pb", "2a", 0, 0, 0.4961], ["O", "2a", 0, 0, 0.0732], ["O", "8c", 0.1037, 0.3085, 0.495]], "relaxed_in": "r²SCAN", "before_relaxation": {"source": "a calculated one from the Alexandria database", "space_group": "I4", "cell": {"a": 8.235, "c": 5.253}, "sites": [["Sr", "8c", 0.1029, 0.3003, 0], ["Pb", "2a", 0, 0, 0.4912], ["O", "2a", 0, 0, 0.0567], ["O", "8c", 0.104, 0.3086, 0.4962]]}}, "values": {"formation_energy_eV_per_atom": -2.617, "energy_above_hull_meV_per_atom": 13, "cohesive_energy_eV_per_atom": 5.04, "band_gap_eV": 3.15, "gap_is_direct": false, "least_direct_gap_eV": 3.49, "density_g_per_cm3": 6.11, "volume_Å3_per_atom": 17.33, "magnetic_order": "none", "formation_energy_with_spin_orbit_eV_per_atom": -2.594, "band_gap_with_spin_orbit_eV": 2.93, "least_direct_gap_with_spin_orbit_eV": 2.93, "dimensions_of_bonding": 3, "is_polar": true, "nearest_neighbours_Å": {"Pb–O": 2.21, "Sr–O": 2.52}, "neighbours": {"Sr": "6 O at 2.52 to 2.64 Å [SrO₆ octahedron, angles 83 to 100°]", "Pb": "6 O (1 at 2.21, 4 at 2.65 and 1 at 3.01 Å)", "O1": "2 Pb at 2.21 and 3.01 Å and 4 Sr at 2.61 Å", "O2": "5 Sr at 2.52 to 2.64 Å and 1 Pb at 2.65 Å"}, "shortest_distances_of_other_pairs_Å": {"Sr–Pb": 3.62, "Sr–Sr": 3.64}, "lowest_mixture_of_other_formulas": [{"formula": "SrO", "space_group": "Fm-3m", "share_of_atoms": 0.8, "formation_energy_eV_per_atom": -2.976, "structure_is_from": "the Materials Project"}, {"formula": "PbO", "space_group": "P4/nmm", "share_of_atoms": 0.2, "formation_energy_eV_per_atom": -1.248, "structure_is_from": "the Materials Project"}], "energy_above_that_mixture_meV_per_atom": 13}, "notes_on_the_results": {"notes": ["Through its 6 O, Sr shares edges with 9 Sr and 3 Pb, and corners with 5 Sr (Sr–O–Sr 163 to 177°) and 1 Pb. Through its 6 O, Pb shares edges with 12 Sr, and corners with 4 Sr and 2 Pb (Pb–O–Pb 180°).", "The relaxed crystal is itself among the listed phases, one from Alexandria.", "No moments survive from a start with parallel spins.", "The band gap is indirect, from the zone-boundary point k = (0.5, 0.5, 0.5) to the zone-boundary point k = (0.5, 0.5, 0). The least direct gap lies at the zone-boundary point k = (0.5, 0, 0.5). Here k is in the reciprocal axes of the conventional cell."]}, "run_times": {"relaxation_and_ground_state": ["The learned potential PET-MAD, first guess at the structure, which DFT may not use (10 atoms): 12 s on 4 vCPUs (AMD EPYC).", "r²SCAN single point, 3 runs (10 atoms): from 10 s (32 k-points) to 24 s (256 k-points) on 4 vCPUs (Intel Xeon), summing to 51 s.", "r²SCAN relaxation (10 atoms, 48 k-points, 5 steps): 16 s on 4 vCPUs (Intel Xeon).", "r²SCAN single point with band energies, 2 runs (10 atoms, 48 k-points): 21 s (bands at 62 k-points) and 23 s (bands at 46 k-points) on 4 vCPUs (Intel Xeon).", "r²SCAN+SOC single point with band energies (10 atoms, 32 k-points, bands at 10 k-points): 11 s on 4 vCPUs (AMD EPYC).", "r²SCAN+SOC single point with band energies (10 atoms, 32 k-points, with a search for the band edges over many further k-points): 7 s on 16 vCPUs (AMD EPYC).", "Together these used 11 vCPU-minutes."]}}